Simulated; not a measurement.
{"formula": "Li3(TeO3)(OH)", "space_group": "P2_1/m", "property": "band gap", "method": {"name": "HSE06, without phonons or spin–orbit coupling, but for the values that name the coupling", "program": "dft"}, "notes": ["The change that spin–orbit coupling makes to the gap is from HSE06 made self-consistent with it.", "Coordinates of k are in the reciprocal axes of the conventional cell."], "values": {"band_gap_eV": 5.01, "gap_type": "indirect", "valence_top_at": "zone-boundary point k = (0, 0, 0.5)", "conduction_bottom_at": "zone-boundary point k = (0.5, 0, −0.5)", "least_direct_gap_eV": 5.19, "least_direct_gap_at": "zone-boundary point k = (0.5, 0, 0)", "band_gap_with_spin_orbit_eV": 5.0, "least_direct_gap_with_spin_orbit_eV": 5.17}, "structure": {"cell": {"a": 5.388, "b": 6.299, "c": 6.55, "beta": 113.53}, "sites": [["Li", "2e", 0.2195, 0.25, 0.1508], ["Li", "4f", 0.2468, 0.5165, 0.8433], ["H", "2e", 0.0411, 0.25, 0.458], ["Te", "2e", 0.6728, 0.25, 0.6744], ["O", "2e", 0.0505, 0.25, 0.8144], ["O", "2e", 0.9806, 0.25, 0.2984], ["O", "4f", 0.4032, 0.5257, 0.1735]], "relaxed_in": "r²SCAN+rVV10", "starting_structure": "a measured one from the Crystallography Open Database"}, "ground_state": {"method": "r²SCAN+rVV10", "program": "dft", "energy_above_hull_meV_per_atom": 0, "band_gap_eV": 4.09, "band_gap_with_spin_orbit_eV": 4.08, "magnetic_order": "none"}, "notes_on_the_results": {"on_the_method": {"known_error": "In our tests on crystals other than halides to which it gave 4 to 6 eV, HSE06 missed 14 measured band gaps by 0.4 eV on average, nearly always too narrow, and 28 edges of absorption by as much, either way."}}, "run_times": {"this_property": ["HSE06 single point with band energies, 2 runs (18 atoms): 11 s (20 k-points, bands at 3 k-points) and 12 s (24 k-points, bands at 5 k-points) on 16 vCPUs (AMD EPYC).", "HSE06+SOC single point with band energies (18 atoms, 20 k-points, bands at 3 k-points): 2.3 min on 16 vCPUs (Intel Xeon).", "Together these used 42 vCPU-minutes."]}}